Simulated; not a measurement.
{"formula": "Ba3Ir", "space_group": "Cmmm", "property": "plasma frequency and Fermi velocity", "method": {"name": "r²SCAN+rVV10", "program": "The DFT code and BoltzTraP2 26.3.1", "known_error": "In our tests on 28 metals, its plasma frequencies missed the measured ones by 13% in the median and were mostly too high, most of all in the magnets Fe and FeSn, at 1.7 and 2.6 times the measured."}, "notes": ["BoltzTraP2 interpolated the bands from 264 irreducible k-points. The sums over the Fermi surface are at 300 K, without spin–orbit coupling. The plasma frequency is Drude's, unscreened. All electrons are taken to have one mean free path λ, which isn't calculated. Correlations that make electrons heavier are left out.", "These are the figures of the magnetic order that is given, and can change much with that order."], "values": {"plasma_frequency_eV": 1.99, "rms_fermi_velocity_1e5_m_per_s": 3.36, "resistivity_times_mean_free_path_1e-16_ohm_m2": 45.1, "lowest_plasma_frequency_eV": 1.48, "highest_plasma_frequency_eV": 2.31, "resistivity_times_mean_free_path_along_best_axis_1e-16_ohm_m2": 34.0, "resistivity_times_mean_free_path_along_worst_axis_1e-16_ohm_m2": 75.0}, "structure": {"cell": {"a": 6.205, "b": 13.928, "c": 4.468}, "sites": [["Ba", "2a", 0, 0, 0], ["Ba", "4j", 0, 0.355, 0.5], ["Ir", "2b", 0.5, 0, 0]], "relaxed_in": "r²SCAN+rVV10", "starting_structure": "a calculated one from the Alexandria database"}, "ground_state": {"method": "r²SCAN+rVV10", "program": "dft", "energy_above_hull_meV_per_atom": null, "magnetic_order": "antiferromagnetic"}, "notes_on_the_results": {"notes": ["The plasma frequency is 2.31 eV along a, 2.09 along c and 1.48 along b, with a root mean square of 1.99. On their own k-mesh, these sums have 0.65 states per eV and atom at the Fermi level.", "The resistivity times λ is 34.0 × 10⁻¹⁶ Ω m² along a, 42.0 along c and 75.0 along b, with a harmonic mean of 45.1.", "The remaining notes are on the crystal's structure and ground state.", "The spin density's absolute value adds up to 0.95 μB per formula unit, and the moments within atomic spheres, without their signs, to 0.06. Before it's relaxed, this state lies 9.3 meV per atom below the one without spin. Another pattern of the spins is too close in energy to rank, so the pattern is in doubt, and with it the bands near the Fermi level. DFT often gives a metal weak moments that the real one lacks, so this one's may not be real.", "The energy above the hull has no value, since the competing phases weren't searched for spins that no one atom holds, which could lower them too. The crystal's state without spin lies at least 78 meV per atom above the hull, by our list of measured and predicted phases in the same method, and perhaps much more. Another structure of this formula, one from Alexandria in space group P6_3/mcm, lies 30 meV per atom below the crystal's state without spin."]}, "run_times": {"this_property": ["r²SCAN+rVV10 single point with band energies, 2 runs (8 atoms, 576 k-points, spin-polarised): 3.8 min (bands at 50 k-points) and 4.9 min (bands at 108 k-points) on 4 vCPUs (Intel Xeon).", "r²SCAN+rVV10 single point with band energies, 3 runs (8 atoms, 576 k-points, spin-polarised): from 88 s (bands at 264 k-points) to 3.8 min (bands at 320 k-points) on 16 vCPUs (Intel Xeon), summing to 8.0 min.", "BoltzTraP2, band interpolation and Boltzmann transport, 3 runs (8 atoms, 12 bands): from 3 s (50 irreducible k-points) to 4 s (108 irreducible k-points) on 4 vCPUs (AMD EPYC), summing to 10 s.", "Together these used 2.7 vCPU-hours."]}}